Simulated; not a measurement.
{"formula": "C6H4Br2O2S", "space_group": "Cc", "property": "refractive index and optical absorption", "method": {"name": "r²SCAN+rVV10 by independent particles, moved to HSE06's gap, without excitons, local fields, phonons or spin–orbit coupling", "program": "dft", "known_error": "In our tests on three crystals of molecules or rare-gas atoms the refractive index was 6 to 9% too high, partly because their relaxed cells are denser than the measured ones."}, "notes": ["Local fields, which are strong in a molecule or a molecular ion, would lower the index most along its bonds, and can halve the birefringence, though they hardly changed a carbonate's.", "The onsets rest on HSE06's gap, which is too narrow in such crystals, and leave out excitons, which lower a real edge and so take back much of that error, or reverse it. In our two tests, that gap lay 0.3 and 0.4 eV above the measured edge of absorption.", "Coordinates of k are in the reciprocal axes of the conventional cell.", "The remaining notes are on the crystal's structure and ground state.", "In a crystal of molecules, the gap in r²SCAN+rVV10 was typically 35 to 45% narrower than by G₀W₀ in our tests."], "structure": {"cell": {"a": 24.997, "b": 4.95, "c": 15.543, "beta": 123.88}, "sites": [["C", "4a", 0, -0.006, 0], ["C", "4a", 0.0039, 0.2943, 0.3747], ["C", "4a", 0.0537, 0.0414, 0.9994], ["C", "4a", 0.0563, 0.1273, 0.4273], ["C", "4a", 0.1326, 0.3344, 0.7312], ["C", "4a", 0.1455, 0.2639, 0.0324], ["C", "4a", 0.1499, 0.3998, 0.2873], ["C", "4a", 0.1624, -0.0012, 0.5043], ["C", "4a", 0.2406, 0.2267, 0.8362], ["C", "4a", 0.2454, 0.3975, 0.9143], ["C", "4a", 0.2949, 0.0751, 0.8727], ["C", "4a", 0.3031, 0.3681, 0.0076], ["H", "4a", 0.0958, 0.3624, 0.6492], ["H", "4a", 0.1083, 0.3103, 0.2814], ["H", "4a", 0.1157, 0.19, 0.7646], ["H", "4a", 0.1246, 0.405, 0.9673], ["H", "4a", 0.1692, 0.2609, 0.2564], ["H", "4a", 0.1826, 0.1423, 0.5686], ["H", "4a", 0.188, 0.3538, 0.1001], ["H", "4a", 0.1965, 0.0323, 0.9827], ["O", "4a", 0.1002, 0.2211, 0.0611], ["O", "4a", 0.1054, 0.1159, 0.4145], ["O", "4a", 0.1881, 0.2217, 0.7375], ["O", "4a", 0.1974, 0.4371, 0.397], ["S", "4a", 0.3522, 0.1359, 0.0018], ["S", "4a", 0.4511, 0.2501, 0.9116], ["Br", "4a", 0.3094, 0.1633, 0.2944], ["Br", "4a", 0.3287, 0.4484, 0.6299], ["Br", "4a", 0.4824, 0.3454, 0.5902], ["Br", "4a", 0.4875, 0.0491, 0.2741]], "relaxed_in": "r²SCAN+rVV10", "starting_structure": "a measured one from the Crystallography Open Database"}, "values": {"refractive_index_at_long_wavelengths": 1.85, "electronic_permittivity": 3.41, "refractive_index_at_589_nm": 1.9, "refractive_index_at_589_nm_by_polarisation": {"along b": 1.82, "nearly perpendicular to the bc plane": 1.91, "at 6° from c": 1.96}, "birefringence_at_long_wavelengths": 0.121, "birefringence_at_589_nm": 0.138, "abbe_number": 22, "onset_of_direct_absorption_at_1_per_μm_eV": 4.16, "onset_above_band_gap_eV": 0.17, "onset_of_direct_absorption_at_10_per_μm_eV": 4.34, "direct_absorption_at_589_nm_per_μm": 0, "efficiency_of_an_ideal_solar_cell_0.5_μm_thick_by_direct_absorption_percent": 0.0}, "ground_state": {"method": "r²SCAN+rVV10", "program": "dft", "energy_above_hull_meV_per_atom": 357, "magnetic_order": "none"}, "notes_on_the_results": {"notes": ["Every transition is moved up by 0.85 eV, which makes the least direct gap 4.10 eV, as in HSE06. The band gap in HSE06 is 3.99 eV, and without phonons nothing is absorbed between the two.", "The transition across r²SCAN+rVV10's least direct gap, at the zone-boundary point k = (1, 0, 0), is weak: its Kane energy 2|p|²/m is 0.09 eV, as a mean over polarisations. The first transition at that point whose mean Kane energy is 1 eV or more lies 0.56 eV higher.", "Some polarisation reaches 1 per μm at 4.13 eV, and at 4.27 eV all of them do, a spread of 0.14 eV. The first polarisation lies at 19° from a and the last nearly perpendicular to the bc plane, 58° apart.", "Up to 11 eV, the mean ε₂, smoothed by 0.1 eV, has peaks of 4.4 at 4.8 eV, 2.4 at 7.0 eV and 5.1 at 9.9 eV."]}, "run_times": {"this_property": ["HSE06 single point with band energies (60 atoms, 12 k-points, bands at 3 k-points): 65 s on 32 vCPUs (Intel Xeon).", "r²SCAN+rVV10 single point with independent-particle optics (60 atoms, 24 k-points, 293 bands, k·p interpolation between the k-points): 99 s on 16 vCPUs (Intel Xeon).", "r²SCAN+rVV10 single point with independent-particle optics (60 atoms, 24 k-points, 1 k-point for the optics, 92 empty bands): 80 s on 16 vCPUs (Intel Xeon).", "Together these used 82 vCPU-minutes."]}}